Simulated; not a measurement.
{"formula": "SrFePtO6", "space_group": "P312", "property": "band gap and magnetic moments under pressure", "method": {"name": "r²SCAN, from cells of slightly less and more volume with the shape and atoms relaxed, at 0 K", "program": "dft", "known_error": "In our tests of r²SCAN on nine mostly stiff crystals without moments, the gap's dE/d ln V was on average 1.0 eV from the measured one and its dE/dP 7 meV per GPa, though a soft crystal's error per GPa can be many times that, and those tests say nothing of a magnet's slopes."}, "notes": ["The remaining notes are on the crystal's structure and ground state.", "With spin–orbit coupling a gap in r²SCAN is usually too narrow, so it needn't be nearer the real one than the gap without.", "r²SCAN can choose the wrong magnetic order, or give one to a crystal that really has none."], "caution": "Some of these results are doubtful; see the notes after them.", "values": {"gap_slope_with_pressure_meV_per_GPa": -2.5, "gap_slope_with_log_volume_eV": 0.25, "least_direct_gap_slope_with_log_volume_eV": 0.02, "log_moment_slope_with_log_volume": 0.27, "hydrostatic_bulk_modulus_GPa": 102}, "structure": {"cell": {"a": 5.059, "c": 5.377}, "sites": [["Sr", "1a", 0, 0, 0], ["Fe", "1d", "1/3", "2/3", 0.5], ["Pt", "1f", "2/3", "1/3", 0.5], ["O", "6l", 0.0181, 0.3837, 0.6938]], "relaxed_in": "r²SCAN", "starting_structure": "a calculated one from the Alexandria database"}, "ground_state": {"method": "r²SCAN", "program": "dft", "energy_above_hull_meV_per_atom": 51, "band_gap_eV": 0.18, "band_gap_with_spin_orbit_eV": 0.0, "magnetic_order": "antiferromagnetic", "kind_of_order_is_decided_in_this_method": false}, "notes_on_the_results": {"notes": ["With 1% less and more volume (steps of 0.01 in ln V), and the shape and atoms relaxed, in the same magnetic order, the pressure changes by +1.05 and −1.00 GPa, which is a bulk modulus of 102 GPa. Each 1% of volume changes a by 0.17% and c by 0.65%.", "The r²SCAN gap changes by −3 meV when squeezed and by +3 meV when stretched, so dE/d ln V is 0.25 eV and dE/dP is −2.5 meV per GPa.", "The least direct gap changes by 0 meV when squeezed and by 0 meV when stretched, so its dE/d ln V is 0.02 eV and its dE/dP is −0.2 meV per GPa.", "The integral of the spin density's size, which is 0.42 μB per atom, changes by −0.27% when squeezed and by +0.26% when stretched, so d ln m/d ln V is 0.27.", "A slope of under 1 eV in the volume is within the method's error, so even its sign is unsure.", "Spin–orbit coupling closes the gap in r²SCAN, so these values, which leave it out, may be far off.", "The remaining notes are on the crystal's structure and ground state.", "The magnetic order is undecided, since the states that were compared may fill their orbitals differently.", "In its magnetic order, a distortion strains the crystal by up to 0.9% and shifts atoms by up to 0.01 Å, which is averaged out in the structure that is given.", "Without a U, the gap in r²SCAN of a compound with moments on an open d shell can be several times too narrow."]}, "run_times": {"this_property": ["r²SCAN relaxation in a fixed cell, 9 runs (18 atoms, 180 k-points, spin-polarised): from 40 s (3 steps) to 83 s (7 steps) on 16 vCPUs (AMD EPYC), summing to 9.1 min.", "r²SCAN single point with band energies, 3 runs (18 atoms, 180 k-points, bands at 161 k-points, spin-polarised): 37 to 53 s each on 16 vCPUs (AMD EPYC), summing to 2.2 min.", "Together these used 3.0 vCPU-hours."]}}